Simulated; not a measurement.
{"formula": "BaPaNbO6", "space_group": "P-31c", "property": "relaxed structure and formation energy", "method": {"name": "r²SCAN", "program": "dft", "known_error": "On compounds of Pa to Cm in our tests, with or without rVV10, it missed over 50 measured formation enthalpies by 0.07 to 0.08 eV per atom and 147 volumes by 2.2% on average. Its competing phases and elements may have used any of our builds. Put on one zero, their energies agreed within 0.13 meV per atom in nine of ten, but about one magnetic run in fifty ended in another state."}, "notes": ["A learned potential took the relaxation's first steps, and DFT finished it. No distortion of lower symmetry was looked for, except any that an order of spins or orbitals brings, so the crystal may be unstable against one.", "The values with spin–orbit coupling rest on a further run, with no atom moved. All the others leave it out. With Pa to Cm we haven't tested the coupling's effect on the formation energy against measurement, and it can differ much between functionals and between programs.", "The hull is built from a list of measured and predicted phases of these elements, in the same method. Most of those were relaxed by a learned potential and then loosely by DFT, which in a few left the potential's cell as it was.", "In our tests the cohesive energies of 22 transition metals missed by 0.4 eV per atom on average, and a compound carries its elements' errors in proportion.", "In our tests the cohesive energies of Th to Cm missed by up to 1 eV per atom.", "The formation energy is relative to bcc Ba, tetragonal Pa, bcc Nb and O₂ molecules.", "Our list of phases has no other structure of this formula, so none was compared.", "Few compounds of Pa have been made, so a missing competing phase is likelier than usual.", "Protactinium has no stable isotope, so this crystal is radioactive.", "Where empty 5f levels set the gap, that in r²SCAN can be far narrower than a hybrid functional's, and we haven't tested it against measurement.", "With spin–orbit coupling a gap in r²SCAN is usually too narrow, so it needn't be nearer the real one than the gap without."], "structure": {"cell": {"a": 5.679, "c": 11.046}, "sites": [["Ba", "2b", 0, 0, 0], ["Pa", "2c", "1/3", "2/3", 0.25], ["Nb", "2d", "2/3", "1/3", 0.25], ["O", "12i", 0.0225, 0.3943, 0.6501]], "relaxed_in": "r²SCAN", "before_relaxation": {"source": "a calculated one from the Alexandria database", "space_group": "P-31c", "cell": {"a": 5.722, "c": 11.252}, "sites": [["Ba", "2b", 0, 0, 0], ["Pa", "2c", "1/3", "2/3", 0.25], ["Nb", "2d", "2/3", "1/3", 0.25], ["O", "12i", 0.0196, 0.3923, 0.6506]]}}, "values": {"formation_energy_eV_per_atom": -3.404, "energy_above_hull_meV_per_atom": 53, "cohesive_energy_eV_per_atom": 6.95, "band_gap_eV": 3.78, "gap_is_direct": false, "least_direct_gap_eV": 3.85, "density_g_per_cm3": 6.0, "volume_Å3_per_atom": 17.14, "magnetic_order": "none", "formation_energy_with_spin_orbit_eV_per_atom": -3.417, "band_gap_with_spin_orbit_eV": 3.49, "least_direct_gap_with_spin_orbit_eV": 3.53, "dimensions_of_bonding": 3, "is_polar": false, "nearest_neighbours_Å": {"Nb–O": 2.0, "Pa–O": 2.17, "Ba–O": 2.74}, "neighbours": {"Ba": "6 O at 2.74 Å [BaO₆ octahedron]", "Pa": "6 O at 2.17 Å [PaO₆ octahedron, angles 73 to 97°]", "Nb": "6 O at 2.00 Å [NbO₆ octahedron, angles 80 to 96°]", "O": "1 Nb at 2.00 Å, 1 Pa at 2.17 Å and 1 Ba at 2.74 Å"}, "shortest_distances_of_other_pairs_Å": {"Pa–Nb": 3.28}, "lowest_mixture_of_other_formulas": [{"formula": "BaNb2O6", "space_group": "P2_1/c", "share_of_atoms": 0.5, "formation_energy_eV_per_atom": -3.121, "structure_is_from": "the Materials Project"}, {"formula": "BaPa2O6", "space_group": "P-3m1", "share_of_atoms": 0.5, "formation_energy_eV_per_atom": -3.792, "structure_is_by_analogy": true}], "energy_above_that_mixture_meV_per_atom": 53}, "notes_on_the_results": {"notes": ["Through its 6 O, Ba shares corners with 6 Pa and 6 Nb. Through its 6 O, Pa shares edges with 3 Nb, and corners with 6 Ba. Through its 6 O, Nb shares edges with 3 Pa, and corners with 6 Ba.", "No moments survive from a start with parallel spins.", "The band gap is indirect, from a point near k = (0.66, −0.33, 0.14) to M. The least direct gap lies at a point near k = (0.6, −0.28, 0.19). Here k is in the reciprocal axes of the conventional cell."]}, "run_times": {"relaxation_and_ground_state": ["The learned potential PET-MAD, first guess at the structure, which DFT may not use (18 atoms): 12 s on 4 vCPUs (AMD EPYC).", "r²SCAN single point, 3 runs (18 atoms): from 16 s (32 k-points) to 43 s (196 k-points) on 4 vCPUs (Intel Xeon), summing to 86 s.", "r²SCAN relaxation (18 atoms, 32 k-points, 6 steps): 27 s on 4 vCPUs (Intel Xeon).", "r²SCAN single point with band energies, 2 runs (18 atoms, 32 k-points): 19 s (bands at 37 k-points) and 30 s (bands at 33 k-points) on 4 vCPUs (Intel Xeon).", "r²SCAN single point with band energies (18 atoms, 32 k-points, bands at 42 k-points): 13 s on 16 vCPUs (Intel Xeon).", "r²SCAN+SOC single point with band energies, 2 runs (18 atoms, 32 k-points): 7 s (with a search for the band edges over many further k-points) and 10 s (bands at 10 k-points) on 16 vCPUs.", "Together these used 20 vCPU-minutes."]}}